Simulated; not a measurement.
{"formula": "Rb3MgHg2F9", "space_group": "P-3m1", "property": "band gap", "method": {"name": "HSE06, without phonons or spin–orbit coupling, but for the values that name the coupling", "program": "dft", "known_error": "In our tests on 150 semiconductors to which it gave 1 to 4 eV, HSE06 missed the measured gap by 0.3 eV on average, and was up to about 1 eV too narrow in ionic ones."}, "notes": ["The change that spin–orbit coupling makes to the gap is from HSE06 made self-consistent with it.", "In our tests on 16 gaps under 4 eV, HSE06 with the coupling was 0.2 eV narrower than measured on average, and it can be 1 eV narrower in an ionic crystal."], "structure": {"cell": {"a": 6.16, "c": 7.574}, "sites": [["Rb", "1a", 0, 0, 0], ["Rb", "2d", "1/3", "2/3", 0.3269], ["Mg", "1b", 0, 0, 0.5], ["Hg", "2d", "1/3", "2/3", 0.8121], ["F", "3e", 0.5, 0, 0], ["F", "6i", 0.1528, 0.8472, 0.6508]], "relaxed_in": "r²SCAN", "starting_structure": "a calculated one from the Alexandria database"}, "values": {"band_gap_eV": 3.83, "gap_type": "indirect", "valence_top_at": "A", "conduction_bottom_at": "Γ", "least_direct_gap_eV": 3.91, "least_direct_gap_at": "Γ", "band_gap_with_spin_orbit_eV": 3.71, "least_direct_gap_with_spin_orbit_eV": 3.79}, "ground_state": {"method": "r²SCAN", "program": "dft", "energy_above_hull_meV_per_atom": 4, "band_gap_eV": 2.55, "band_gap_with_spin_orbit_eV": 2.43, "magnetic_order": "none"}, "run_times": {"this_property": ["HSE06 single point with band energies (15 atoms, 36 k-points, bands at 3 k-points): 31 s on 16 vCPUs (Intel Xeon).", "HSE06 single point (15 atoms, 18 k-points): 8 s on 16 vCPUs (Intel Xeon).", "HSE06+SOC single point (15 atoms, 18 k-points): 1.8 min on 16 vCPUs (Intel Xeon).", "Together these used 39 vCPU-minutes."]}}